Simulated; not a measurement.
{"formula": "CsMgInF6", "space_group": "Imma", "property": "effective masses", "method": {"name": "r²SCAN without spin–orbit coupling or phonons, as the bare bands' conductivity masses, averaged over each edge's carriers at 300 K", "program": "The DFT code and BoltzTraP2 26.3.1", "known_error": "We have no test on bands as narrow as its holes', whose masses depend strongly on the functional, and whose real carriers often hop as small polarons, while in our tests the electrons' masses of 12 semiconductors were 8% off HSE06's."}, "notes": ["A carrier's mass is the harmonic mean over directions.", "The distance to the next band is the least at one k-point, among the states within 0.1 eV of the edge.", "Coordinates of k are in the reciprocal axes of the conventional cell.", "The remaining notes are on the crystal's structure and ground state.", "The gap of a halide in r²SCAN is typically 25 to 35% too narrow, by our tests."], "values": {"electron_mass_mₑ": 0.64, "electron_masses_by_direction_mₑ": {"along b": 0.59, "along a": 0.66, "along c": 0.69}, "electron_density_of_states_mass_mₑ": 0.63, "effective_density_of_conduction_states_at_300_K_per_cm3": 1.3e+19, "conduction_bottom_at": "Γ", "distance_to_the_next_conduction_band_eV": 2.42, "hole_mass_mₑ": 9.5, "hole_masses_by_direction_mₑ": {"along a": 4.5, "along b": 21, "along c": 23}, "hole_density_of_states_mass_mₑ": 11, "effective_density_of_valence_states_at_300_K_per_cm3": 9.7e+20, "valence_top_at": "near k = (0.58, 0, 0)", "distance_to_the_next_valence_band_eV": 0.0}, "structure": {"cell": {"a": 7.405, "b": 7.711, "c": 10.607}, "sites": [["Cs", "4e", 0, 0.25, 0.5924], ["Mg", "4c", 0.25, 0.25, 0.25], ["In", "4a", 0, 0, 0], ["F", "4e", 0, 0.25, 0.3007], ["F", "4e", 0, 0.25, 0.9172], ["F", "16j", 0.206, 0.0658, 0.1208]], "relaxed_in": "r²SCAN", "starting_structure": "a calculated one from the Materials Project"}, "ground_state": {"method": "r²SCAN", "program": "dft", "energy_above_hull_meV_per_atom": 0, "magnetic_order": "none"}, "run_times": {"this_property": ["r²SCAN single point with band energies, 5 runs (18 atoms, 3×3×3 k-mesh): from 9 s (bands at 225 k-points) to 20 s (bands at 320 k-points) on 16 vCPUs, summing to 79 s.", "r²SCAN single point with band energies (18 atoms, 3×3×3 k-mesh, bands at 1 k-point): 11 s on 4 vCPUs (Intel Xeon).", "BoltzTraP2, band interpolation and Boltzmann transport (18 atoms, 6 bands, 418 irreducible k-points): 5 s on 4 vCPUs (AMD EPYC).", "Together these used 22 vCPU-minutes."]}}